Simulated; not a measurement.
{"formula": "Y2PdAu", "space_group": "P4/mmm", "property": "optical response and colour of a metal", "method": {"name": "r²SCAN", "program": "dft", "known_error": "In our tests on 21 metals, its reflectance near 633 nm missed the measured one by 4 percentage points in the median, but by 19 to 28 in copper, TiN and AuAl₂, and in an earlier test by 38 in VN."}, "notes": ["The spectrum is that of independent particles, without local fields or spin–orbit coupling. The free electrons' damping isn't calculated, but taken as 0.1 eV. The transitions between bands are smeared by 0.1 eV, and their lifetimes, which would smooth peaks and dips, are left out.", "A reflectance is a flat surface's at normal incidence, and the colour is that of its mirror reflection in daylight. They and ε are means over polarisations. The film is free-standing and has that mean ε, and the sunlight is AM1.5G. The sphere is far smaller than the wavelength, and a value for a range is a mean over photon energy. The dip is the lowest clear local minimum from 390 to 750 nm, and its place is only rough.", "r²SCAN puts the filled d bands of Au too high, so any transitions from them begin too low, in a true metal by some tenths of an eV.", "The lowest plasmon is taken as the first energy at which ε₁ rises through zero with an ε₂ under 2, or under 5 if that zero is sharp. The strongest peak of energy loss can lie far higher. Over 8 eV ε₁ often grazes zero, so the plasmon can be many eV wide, and another zero could have counted. Its energy hasn't been tested against measurement."], "caution": "The crystal's structure or ground state is in some doubt; see the notes after the results.", "structure": {"cell": {"a": 3.545, "c": 7.083}, "sites": [["Y", "2g", 0, 0, 0.2444], ["Pd", "1c", 0.5, 0.5, 0], ["Au", "1d", 0.5, 0.5, 0.5]], "relaxed_in": "r²SCAN", "starting_structure": "a calculated one from the Alexandria database"}, "values": {"unscreened_plasma_energy_of_free_electrons_eV": 5.87, "polarisation_of_plasmon_and_onset": "none, as they are those of the mean ε", "lowest_plasmon_eV": 11.57, "interband_onset_eV": null, "reflectance_percent": {"450 nm": 28, "550 nm": 36, "633 nm": 58, "650 nm": 63}, "permittivity_at_633_nm": {"ε1": -4.5, "ε2": 4.4}, "dip_in_reflectance": {"wavelength_nm": 400, "reflectance_percent": 20}, "interband_ε2": {"0.5 eV": 42, "0.75 eV": 19, "1 eV": 14, "1.25 eV": 12, "1.5 eV": 7.1, "2 eV": 4.0, "3 eV": 4.1, "5 eV": 9.4}, "plasmonic_quality_−ε1/ε2_at_633_nm": 1.0, "colour_CIELAB": {"L*": 69, "a*": 10, "b*": 15, "C*": 18}, "sunlight_absorbed_by_an_opaque_piece_percent": 37, "daylight_through_a_10_nm_film_percent": 59, "width_of_hyperbolic_range_eV": 0.0, "absorption_of_a_small_sphere_in_water_um2_per_um3": {"400 to 700 nm": 35, "700 to 1350 nm": 6.0}, "mean_interband_ε2_from_800_to_2500_nm": 16}, "ground_state": {"method": "r²SCAN", "program": "dft", "energy_above_hull_meV_per_atom": 47, "magnetic_order": "none"}, "notes_on_the_results": {"notes": ["The free electrons' plasma energy is 5.87 eV (5.8 across c and 6.0 along c). The mean ε₁ first rises through zero at 2.54 eV, but with an ε₂ of 5.7 that is too damped to count as a plasmon. The lowest zero that is sharp, or has little loss, is the plasmon at 11.57 eV.", "Up to 8 eV, the mean ε₂ of the transitions between bands has local peaks of 5.5 at 2.4 eV, 11 at 4.5 eV and 8.9 at 6.0 eV. It is already over 1 at 0.3 eV, the lowest energy that is looked at, so no onset is given. A clear window, in which it stays under 1 just above the plasmon, is looked for only where the plasmon lies under 5 eV.", "At 633 nm, depending on the polarisation, it reflects 61% across c and 52% along c, a contrast of 9 points.", "Between 0.5 and 5 eV, a small sphere of it in water absorbs with its most prominent peak at 2.03 eV, where its cross-section for each volume is 47 μm² per μm³ and ε is −3.8 + 4.4i for the polarisation that absorbs most. The sphere's plasmon needs ε₁ near −3.5 and a small ε₂.", "From 4.83 eV to 4.89 eV, ε₁ is negative for one polarisation and positive for another. But to count as hyperbolic it has to be larger in size than ε₂ in both, and no such range is 0.05 eV wide. Within that stretch it comes nearest at 4.86 eV, where ε is −0.39 + 11i across c and 0.37 + 11i along c.", "The remaining notes are on the crystal's structure and ground state.", "The crystal lies 47 meV per atom above another structure of this formula, one from Alexandria in space group P2_1/m."]}, "run_times": {"this_property": ["r²SCAN single point with independent-particle optics (4 atoms, 648 k-points, 324-point k-mesh for the optics, 73 bands, k·p interpolation between the k-points): 43 s on 4 vCPUs (Intel Xeon)."]}}